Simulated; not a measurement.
{"defect": "interstitial H", "place": "1.8 Å into the amorphous La₂O₃ from interface 2, amorphous La₂O₃ over amorphous SiO₂", "stack": "amorphous La₂O₃ on amorphous SiO₂", "series": ["interstitial H in a stack of amorphous La₂O₃ on amorphous SiO₂, by its depth at interface 2, amorphous La₂O₃ over amorphous SiO₂"], "model": "The clean cell has 195 atoms and is 11.0 × 11.0 Å in the plane. It repeats 13 Å of amorphous La₂O₃ and 13 Å of amorphous SiO₂, with no vacuum. The periodic stack has 13 Å of amorphous La₂O₃ and 13 Å of amorphous SiO₂, with two abrupt interfaces and no hydrogen. Both glasses were melted and quenched together, with walls to keep their cations from mixing, on the learned potential NEP89, and then annealed on the learned potential PET-MAD, while a restraint kept the layers from polarising along the normal. This one was chosen from 8 that r²SCAN relaxed, by their energies, gaps, built-in fields and odd coordinations. r²SCAN aged it by keeping whichever of 280 local disturbances lowered it, and relaxed its atoms and its period at a fixed area. It is one model of many possible local structures.", "method": "Plane-wave PAW DFT in our DFT code, with waves that fade out about a cutoff of 510 eV and end at 561, the one k-point (¼, ¼, ¼) and 0.01 eV of Gaussian smearing. The meta-GGA r²SCAN and the screened hybrid HSE06 each relaxed all the atoms, at a fixed lattice. The learned potential PET-MAD, which knows no charge, relaxed 66 starts near this site and proposed 20 forms. Rough neutral single points, and then the relaxed states' orbitals, suggested which charges could be stable with the Fermi level between about -1.6 and 5.3 eV on HSE06's scale below. No charge past ±4 was tried, nor past ±2 in a cell that differs from the clean one only by an O atom or an added H. r²SCAN relaxed the likeliest forms, and some that were built by rule, with the charge +1, 0, −1 or −2. In each charge that it held, it also relaxed any new form among the lowest two that another learned potential found from those forms and 32 or more distortions. That search had two rounds, whose starts and forms are counted together, repeats included. The second had more and other distortions, and handed up to twice as many forms to r²SCAN. HSE06 relaxed the lowest of them and further starts, with the charge +1, 0 or −1. Each charge's lowest state was then solved again, in every functional, with a free spin and a search for lower electronic states. A charge counts only if it stays at the defect. Its periodic images are removed by this study's own solution of Komsa and Pasquarello's model, with a Gaussian charge and a fitted dipole between layers of calculated permittivity, lined up at the far atoms. As a check, HSE06 relaxed each state again in a cell of twice the area, without that search. A layer's band edges are calculated apart, in the same functional on a k-mesh, and lined up by the potential at its inner atoms. They are the bulk material's, and lack a thin layer's confinement, though a monolayer's are those of the lone sheet. A crystal's have r²SCAN's shift from spin–orbit coupling, which nothing else has, and a glass's lie in the tails of its bands. No energy has vibrations or temperature.", "known_errors": "Against 10 measured levels of dangling bonds at Si and SiC under SiO₂, HSE06 was 0.58 eV off on average (28% of the gap). That failed our check, as it did no better between like cases than predicting no change. On Si its +1/0 levels were on average 0.31 eV too low (28%), and its 0/−1 levels 0.13 eV too high (12%). On SiC those of a C adatom over a second-layer C, which may not be the measured centre, were 2.01 eV too high (62%). Against 46 measured levels of main-group defects in bulk crystals, placed in the middle of such stacks' channels, HSE06 gave a value for 43, and was 0.13 eV off on average (7% of the gap). That missed our marks, but beat predicting no change between like cases. Against 24 measured levels of transition metals placed likewise, HSE06 was 0.18 eV off on average (13% of the gap). That passed our check. Against 9 measured levels in insulators, which are less surely assigned, HSE06 gave a value for 7, and was 0.54 eV off on average (8% of the insulator's calculated gap), mostly too low. That missed our marks, but beat predicting no change between like cases. Against 36 measured valence offsets at insulators, HSE06 was 0.73 eV off on average (36% of their size), mostly too low. That missed our marks, but beat predicting no change between like cases. HSE06's isotropic hyperfine couplings were a median of 22% from 9 measured ones. That missed our marks, but beat predicting no change between like cases. A 4×4 k-mesh moved r²SCAN's formation energies of seven defects by up to 0.03 eV (about 1%) in a stack on Si that is 12 Å wide, and a Si vacancy's by 0.18 eV (about 5%) in one of 11 Å. The search for forms had one round unless the method says two, and it can miss a lower one, above all in a glass. After one round, a harder search put some charge over 0.1 eV lower in r²SCAN in 18 of 70 random defects, by 0.55 eV on average (19% of those formation energies) and up to 1.3. After two, a third round did so in 8 of 50 others, by 0.47 eV on average (23% of those formation energies) and up to 1.0. A state with fewer than two unpaired electrons had our DFT code's light search for lower electronic states, and its standard one lowered none of 180 such states. In 139 defects, VASP's r²SCAN levels on the same structures differed by 0.02 eV on average (0.8% of the first layer's HSE06 gap).", "notes": ["In HSE06 these atoms have left their sites in the clean stack, by up to 4.5 Å: in charge +1, O128 and O170. The energies and levels of such a charge include that rearrangement.", "In HSE06's charge 0 the H is no atom or hydride, but still a proton on an anion, and each electron beyond charge +1 lies on the stack's own atoms beside it.", "In HSE06's charge +1 and 0 the atoms that have moved or rebonded reach nearly or right across the cell, so that form may need its own periodic images. "], "conventions": "Edges, levels and orbitals count from each functional's own valence edge of amorphous La₂O₃, where that layer comes nearest to the defect. A formation energy has the Fermi level there, and exchanges atoms with H₂ molecules. Atoms keep their numbers in the clean stack. The near atoms' places count from the defect's centre, with z across the layers. Each is at its periodic image nearest that, so a bond may cross the cell's edge. An IAO charge is an atom's charge in our DFT code's intrinsic atomic orbitals. A distortion includes any shift of whole layers against each other, which so small a cell can exaggerate.", "band_edges_eV": {"HSE06": {"amorphous La₂O₃": {"valence": 0.0, "conduction": 4.72}, "amorphous SiO₂": {"valence": -2.13, "conduction": 5.34}}, "HISS": {"amorphous La₂O₃": {"valence": 0.0, "conduction": 5.35}, "amorphous SiO₂": {"valence": -2.43, "conduction": 6.11}}, "TASK": {"amorphous La₂O₃": {"valence": 0.0, "conduction": 4.85}, "amorphous SiO₂": {"valence": -2.2, "conduction": 6.3}}, "r²SCAN": {"amorphous La₂O₃": {"valence": 0.0, "conduction": 3.73}, "amorphous SiO₂": {"valence": -2.01, "conduction": 4.35}}}, "lowest held charges as the Fermi level rises through the gap of amorphous La₂O₃": {"HSE06": ["+1", "−1"], "HISS": ["+1", "−1"], "TASK": ["+1", "−1"], "r²SCAN": ["+1", "−1"]}, "charge_transition_levels": [{"charges": "+1/0", "eV": {"HSE06": 4.08, "HISS": 4.58, "TASK": 3.64, "r²SCAN": 3.37}, "against amorphous La₂O₃": {"in the gap": ["HSE06", "HISS", "TASK", "r²SCAN"]}, "in_HSE06": {"both_charges_can_be_the_lowest": false, "mass_weighted_distortion_angstrom_root_u": 21.9, "note": "The two charges differ in their bonds, so the distortion and any relaxation energy include that rebonding, which may have a barrier.", "from the edges of amorphous La₂O₃, eV": {"over_valence": 4.08, "under_conduction": 0.65}, "from the edges of amorphous SiO₂, eV": {"over_valence": 6.21, "under_conduction": 1.26}, "at the fixed atoms of charge 0": {"vertical_level_eV": 2.68, "relaxation_energy_eV": 1.4}}}, {"charges": "+1/−1", "eV": {"HSE06": 2.95, "HISS": 3.45, "TASK": 2.25, "r²SCAN": 2.22}, "against amorphous La₂O₃": {"in the gap": ["HSE06", "HISS", "TASK", "r²SCAN"]}, "in_HSE06": {"both_charges_can_be_the_lowest": true, "mass_weighted_distortion_angstrom_root_u": 31.2, "note": "The two charges differ in their bonds, so the distortion and any relaxation energy include that rebonding, which may have a barrier.", "from the edges of amorphous La₂O₃, eV": {"over_valence": 2.95, "under_conduction": 1.78}, "from the edges of amorphous SiO₂, eV": {"over_valence": 5.08, "under_conduction": 2.39}}}, {"charges": "0/−1", "eV": {"HSE06": 1.81, "HISS": 2.33, "TASK": 0.86, "r²SCAN": 1.07}, "against amorphous La₂O₃": {"in the gap": ["HSE06", "HISS", "TASK", "r²SCAN"]}, "in_HSE06": {"both_charges_can_be_the_lowest": false, "mass_weighted_distortion_angstrom_root_u": 23.2, "note": "The two charges differ in their bonds, so the distortion and any relaxation energy include that rebonding, which may have a barrier.", "from the edges of amorphous La₂O₃, eV": {"over_valence": 1.81, "under_conduction": 2.91}, "from the edges of amorphous SiO₂, eV": {"over_valence": 3.95, "under_conduction": 3.53}, "at the fixed atoms of charge −1": {"vertical_level_eV": -0.23, "relaxation_energy_eV": 2.04}}}], "U = E(q+1) + E(q−1) − 2E(q), in eV, by q": {"0": {"HSE06": -2.27, "HISS": -2.25, "TASK": -2.78, "r²SCAN": -2.31}}, "charge_states": [{"charge": "+1", "formation_energy_eV": {"HSE06": -2.95, "HISS": -3.51, "r²SCAN": -2.24}, "in_HSE06": {"net_spin_moment_mu_B": 0, "atoms": [{"atom": "H196", "bonds_angstrom": {"O170": 0.96}, "iao_charge": 0.35}, {"atom": "La8", "bonds_angstrom": {"O66": 2.322, "O132": 2.332, "O153": 2.36, "O56": 2.543, "O168": 2.624, "O195": 2.761}, "iao_charge": 1.08, "iao_charge_in_the_clean_stack": 1.1}, {"atom": "O178", "bonds_angstrom": {"La3": 2.311, "La10": 2.395, "La20": 2.42, "La35": 2.744}, "bond_angles_degrees": [90.1, 101.5, 102.6, 103.3, 109.8, 142.3], "iao_charge": -0.7, "iao_charge_in_the_clean_stack": -0.75}, {"atom": "La9", "bonds_angstrom": {"O128": 2.244, "O193": 2.29, "O160": 2.472, "O51": 2.544, "O52": 2.598, "O182": 2.889}, "iao_charge": 1.27, "iao_charge_in_the_clean_stack": 1.26}, {"atom": "O83", "bonds_angstrom": {"Si91": 1.593, "La30": 2.472, "La21": 2.786}, "bond_angles_degrees": [82.2, 105.6, 168.8], "iao_charge": -0.9, "iao_charge_in_the_clean_stack": -0.9}, {"atom": "La13", "bonds_angstrom": {"O55": 2.311, "O39": 2.38, "O41": 2.462, "O66": 2.491, "O132": 2.556, "O184": 2.93}, "iao_charge": 1.16, "iao_charge_in_the_clean_stack": 1.2}, {"atom": "O128", "bonds_angstrom": {"La21": 2.232, "La9": 2.244, "La33": 2.458, "La30": 2.809}, "bond_angles_degrees": [86.0, 103.9, 107.9, 109.2, 123.9, 126.2], "iao_charge": -0.65, "iao_charge_in_the_clean_stack": -0.7}, {"atom": "La17", "bonds_angstrom": {"O190": 2.274, "O146": 2.347, "O153": 2.393, "O48": 2.554, "O89": 2.587, "O54": 2.7}, "iao_charge": 1.14, "iao_charge_in_the_clean_stack": 1.1}], "new_bonds_angstrom": {"La2–O160": 3.03, "La9–O128": 2.24, "La13–O184": 2.93, "La17–O89": 2.59, "La18–O55": 2.61, "La19–O168": 2.76, "La21–O128": 2.23, "La22–O170": 2.62, "La30–O128": 2.81, "La32–O86": 3.11, "La33–O170": 2.6, "La34–O62": 2.56, "La35–O178": 2.74, "O57–Si122": 1.64, "O170–H196": 0.96}, "broken_bonds_angstrom": {"La8–O178": 3.91, "La9–O83": 3.17, "La13–O128": 6.5, "La17–O142": 3.23, "La21–O170": 3.94, "La22–O128": 6.01, "La24–O62": 3.58, "La26–O40": 3.45, "La26–O128": 4.54, "La27–O55": 3.66, "La30–O57": 3.23, "La33–O58": 4.01, "Si122–O170": 3.58}, "largest_move_of_a_host_atom_angstrom": {"within 5 Å": 4.49, "beyond": 0.97}, "included_correction_for_periodic_images_eV": 0.06, "near_atoms_angstrom": {"O170": [0.22, -0.15, 0.2], "H196": [0.37, -0.38, -0.72], "La33": [-1.88, 0.94, 1.28], "La26": [1.07, 2.35, -0.91], "La29": [-0.52, -2.67, 0.92], "O189": [2.62, -0.22, -1.16], "O75": [-2.42, -1.39, 0.8], "La22": [2.45, -0.98, 1.29], "O193": [-1.27, 2.74, -0.28], "O52": [-0.41, 1.76, -2.77], "O128": [-3.2, 0.79, -0.79], "O58": [0.56, -1.86, 2.8], "O132": [2.01, 0.96, 2.67], "O191": [1.34, -2.2, -2.5], "Si122": [2.35, -0.91, -2.59], "La21": [-3.11, -1.29, -1.57], "O40": [1.59, 0.18, -3.54], "La9": [-2.75, 2.61, -2.02], "O39": [1.1, 4.2, 0.61], "O41": [-0.97, 3.4, 2.68], "La13": [1.49, 3.46, 2.84], "O56": [4.61, 0.34, 1.31], "La30": [5.01, 0.53, -0.95], "La10": [-4.69, -1.31, 1.87], "O195": [3.91, -1.76, 3.04], "La8": [4.08, 0.9, 3.73], "O83": [-4.74, 0.38, -3.08], "O51": [-5.03, 2.87, -0.92], "O66": [3.93, 3.16, 3.2], "O184": [1.12, 2.31, 5.51], "O160": [-3.09, 5.02, -1.56], "O178": [-4.25, -1.92, 4.14], "O168": [2.9, -0.47, 5.63], "O182": [-4.14, 2.42, -4.55], "La35": [-3.7, -4.49, 3.34], "La20": [-2.69, -1.56, 5.95], "Si91": [-5.4, 1.46, -4.05], "O55": [1.65, -5.49, 3.9], "O146": [-2.58, 1.05, 6.36], "La3": [4.76, -2.17, 5.29], "O153": [4.86, 1.87, 5.74], "O89": [-4.88, -1.15, 6.86], "La17": [-4.61, 1.34, 7.5], "O48": [4.51, 2.48, 8.81], "O54": [-3.59, 2.77, 9.56], "O190": [-5.03, 0.11, 9.37]}}, "higher_forms_without_the_electronic_search": {"r²SCAN": [{"eV_higher": 0.3, "net_spin_moment_mu_B": 0, "new_bonds_angstrom": {"La8–O81": 2.72, "La10–O195": 2.76, "La13–O184": 3.14, "La17–O89": 2.66, "La18–O55": 2.74, "La35–O178": 2.72, "O128–H196": 0.99}, "broken_bonds_angstrom": {"La8–O178": 3.68, "La13–O128": 3.67, "La24–O62": 3.45, "La27–O55": 3.64, "La33–O58": 3.88}}, {"eV_higher": 0.45, "net_spin_moment_mu_B": 0, "new_bonds_angstrom": {"La8–O81": 2.99, "O128–H196": 0.99}, "broken_bonds_angstrom": {"La13–O128": 3.32, "La33–O58": 3.49}}, {"eV_higher": 0.73, "net_spin_moment_mu_B": 0, "new_bonds_angstrom": {"La9–O143": 3.05, "La26–H196": 2.63, "O193–H196": 0.97}, "broken_bonds_angstrom": {"La26–O193": 3.18}}]}}, {"charge": "0", "formation_energy_eV": {"HSE06": 1.13, "HISS": 1.07, "r²SCAN": 1.13}, "in_HSE06": {"net_spin_moment_mu_B": 1, "atoms": [{"atom": "H196", "bonds_angstrom": {"O128": 0.988}, "iao_charge": 0.34}, {"atom": "La21", "bonds_angstrom": {"O86": 2.162, "O75": 2.522, "O194": 2.549, "O170": 2.628, "O83": 2.783, "O159": 2.927, "O50": 3.146}, "iao_charge": 1.05, "iao_charge_in_the_clean_stack": 1.21}, {"atom": "La9", "bonds_angstrom": {"O193": 2.279, "O160": 2.381, "O52": 2.465, "O51": 2.469, "O83": 2.757, "O182": 2.85}, "iao_charge": 1.11, "iao_charge_in_the_clean_stack": 1.26}, {"atom": "La8", "bonds_angstrom": {"O132": 2.299, "O66": 2.316, "O153": 2.325, "O81": 2.677, "O56": 2.717, "O195": 2.802, "O168": 3.045}, "iao_charge": 1.09, "iao_charge_in_the_clean_stack": 1.1}, {"atom": "O178", "bonds_angstrom": {"La3": 2.321, "La20": 2.412, "La10": 2.509, "La35": 2.698}, "bond_angles_degrees": [89.6, 101.4, 102.5, 104.4, 109.0, 142.9], "iao_charge": -0.72, "iao_charge_in_the_clean_stack": -0.75}, {"atom": "La13", "bonds_angstrom": {"O55": 2.294, "O39": 2.363, "O132": 2.49, "O66": 2.493, "O41": 2.577}, "iao_charge": 1.19, "iao_charge_in_the_clean_stack": 1.2}, {"atom": "O128", "bonds_angstrom": {"H196": 0.988, "La33": 2.447, "La26": 2.571, "La22": 2.591}, "bond_angles_degrees": [86.8, 94.6, 97.0, 106.7, 111.3, 140.7], "iao_charge": -0.75, "iao_charge_in_the_clean_stack": -0.7}, {"atom": "La17", "bonds_angstrom": {"O190": 2.283, "O146": 2.306, "O153": 2.404, "O48": 2.545, "O89": 2.556, "O54": 2.72}, "iao_charge": 1.12, "iao_charge_in_the_clean_stack": 1.1}], "new_bonds_angstrom": {"La8–O81": 2.68, "La17–O89": 2.56, "La18–O55": 2.69, "La19–O168": 2.58, "La32–O86": 3.06, "La34–O62": 2.54, "La35–O178": 2.7, "O128–H196": 0.99}, "broken_bonds_angstrom": {"La8–O178": 3.75, "La13–O128": 3.7, "La17–O142": 3.24, "La19–O177": 3.16, "La24–O62": 3.55, "La27–O55": 3.65, "La33–O58": 4.03}, "largest_move_of_a_host_atom_angstrom": {"within 5 Å": 0.9, "beyond": 0.95}, "hirshfeld_spins": {"La21": 0.3, "La9": 0.28, "La33": 0.15}, "hyperfine_couplings_MHz": [{"atom": "La21", "isotope": "La-139", "isotropic": 417.5, "principal_values": [390.3, 400.9, 461.3]}, {"atom": "La9", "isotope": "La-139", "isotropic": 367.6, "principal_values": [345.2, 354.3, 403.3]}, {"atom": "La33", "isotope": "La-139", "isotropic": 85.3, "principal_values": [65.7, 71.1, 119.2]}, {"atom": "La30", "isotope": "La-139", "isotropic": 6.0, "principal_values": [4.6, 4.8, 8.7]}], "localised_orbitals": [{"eV": 3.24, "spin": "up", "filling": 1.0, "share_on_the_near_atoms": 0.52, "largest_shares": {"La21": 0.25, "La9": 0.23, "La33": 0.1, "O193": 0.07}}], "included_correction_for_periodic_images_eV": 0.0, "near_atoms_angstrom": {"H196": [0.0, 0.0, 0.0], "O128": [0.29, 0.56, 0.76], "O170": [-0.31, -1.13, -1.21], "O189": [2.24, -0.44, -0.99], "Si122": [1.12, -1.04, -1.96], "La26": [0.9, 2.35, -0.98], "La33": [-1.97, 1.06, 1.52], "O75": [-2.4, -1.19, 0.82], "La29": [-0.54, -2.59, 0.94], "La22": [2.36, -0.86, 1.42], "O193": [-1.59, 2.73, -0.24], "O40": [1.03, -0.01, -3.25], "O58": [0.48, -1.83, 2.89], "O52": [-0.71, 1.91, -2.84], "La21": [-2.9, -1.31, -1.64], "O132": [2.19, 1.02, 2.93], "O191": [1.48, -2.55, -2.48], "O39": [1.02, 4.14, 0.55], "O41": [-1.03, 3.37, 2.66], "La9": [-2.96, 2.57, -2.06], "O50": [-1.41, -0.23, -4.2], "O56": [4.43, 0.09, 1.05], "O194": [-2.2, -3.76, -1.42], "La13": [1.55, 3.42, 2.74], "O86": [-4.8, -1.54, -0.64], "O81": [-4.25, 1.5, 2.49], "La10": [-4.75, -1.26, 1.72], "O195": [3.9, -1.74, 3.09], "O83": [-4.49, 0.5, -3.03], "La8": [4.38, 0.97, 3.62], "O51": [-5.13, 2.6, -0.89], "O66": [4.0, 3.2, 3.13], "O160": [-3.26, 4.91, -1.79], "O178": [-4.25, -1.89, 4.09], "O159": [-4.76, -3.09, -3.03], "O168": [2.88, -0.5, 5.82], "La35": [-3.72, -4.41, 3.29], "La20": [-2.7, -1.5, 5.9], "O182": [-4.23, 2.48, -4.61], "O55": [1.61, 5.4, 3.89], "O146": [-2.59, 1.12, 6.45], "La3": [4.75, -2.14, 5.25], "O153": [4.89, 1.88, 5.7], "O89": [-4.87, -1.11, 6.86], "La17": [-4.62, 1.34, 7.51], "O48": [4.51, 2.48, 8.81], "O54": [-3.59, 2.78, 9.58], "O190": [-5.04, 0.11, 9.39]}}, "higher_forms_without_the_electronic_search": {"HSE06": [{"eV_higher": 0.19, "net_spin_moment_mu_B": 1, "new_bonds_angstrom": {"La9–O170": 2.27, "La13–O184": 3.02, "La17–O89": 2.56, "La18–O55": 2.6, "La19–O168": 2.64, "La29–H196": 2.69, "La30–O170": 2.66, "La32–O86": 2.91, "La32–O194": 2.89, "La33–O170": 2.46, "La34–O62": 2.55, "La35–O178": 2.72, "O57–Si122": 1.65, "O128–H196": 1.0}, "broken_bonds_angstrom": {"La8–O178": 3.88, "La13–O128": 4.25, "La17–O142": 3.25, "La24–O62": 3.58, "La26–O40": 3.41, "La27–O55": 3.65, "La29–O170": 4.68, "La29–O194": 3.24, "La33–O58": 4.12, "Si122–O170": 5.93}}], "r²SCAN": [{"eV_higher": 0.12, "net_spin_moment_mu_B": 1, "new_bonds_angstrom": {"La9–O170": 2.29, "La10–O195": 2.71, "La13–O184": 2.97, "La17–O89": 2.61, "La18–O55": 2.6, "La29–H196": 2.67, "La30–O170": 2.67, "La32–O86": 2.87, "La33–O170": 2.47, "La35–O178": 2.74, "O57–Si122": 1.66, "O128–H196": 1.01}, "broken_bonds_angstrom": {"La8–O178": 3.85, "La13–O128": 4.29, "La20–O73": 3.35, "La24–O62": 3.5, "La26–O40": 3.44, "La27–O55": 3.63, "La29–O170": 4.67, "La33–O58": 4.11, "Si122–O170": 5.93}}, {"eV_higher": 0.28, "net_spin_moment_mu_B": 1, "new_bonds_angstrom": {"La9–H196": 2.39, "La33–H196": 2.57, "O193–H196": 1.01}}, {"eV_higher": 0.81, "net_spin_moment_mu_B": 1, "new_bonds_angstrom": {"La9–H196": 2.34, "La21–H196": 2.29, "La33–O170": 3.04, "La33–H196": 2.5}}]}}, {"charge": "−1", "formation_energy_eV": {"HSE06": 2.94, "HISS": 3.39, "r²SCAN": 2.2}, "in_HSE06": {"net_spin_moment_mu_B": 0, "atoms": [{"atom": "H196", "bonds_angstrom": {"La21": 2.267, "La9": 2.293, "La33": 2.533}, "bond_angles_degrees": [109.9, 114.9, 120.5], "iao_charge": -0.25}, {"atom": "La33", "bonds_angstrom": {"O73": 2.36, "O128": 2.398, "O75": 2.415, "O81": 2.441, "O193": 2.499, "H196": 2.533, "O41": 3.111}, "iao_charge": 1.08, "iao_charge_in_the_clean_stack": 1.1}, {"atom": "O58", "bonds_angstrom": {"La29": 2.367, "La18": 2.428, "La22": 2.526, "La11": 2.642}, "bond_angles_degrees": [88.9, 90.6, 93.7, 97.5, 145.0, 161.6], "iao_charge": -0.73, "iao_charge_in_the_clean_stack": -0.74}], "new_bonds_angstrom": {"La9–H196": 2.29, "La21–H196": 2.27, "La33–H196": 2.53}, "broken_bonds_angstrom": {"La33–O58": 3.36}, "largest_move_of_a_host_atom_angstrom": {"within 5 Å": 0.29, "beyond": 0.22}, "localised_orbitals": [{"eV": 0.08, "spin": "both", "filling": 1.0, "share_on_the_near_atoms": 0.69, "largest_shares": {"H196": 0.36, "O75": 0.08, "O73": 0.07, "O81": 0.07}}], "included_correction_for_periodic_images_eV": 0.03, "near_atoms_angstrom": {"O170": [-0.28, -1.0, -1.08], "O128": [0.82, 1.22, 1.1], "La33": [-1.52, 0.8, 1.41], "Si122": [1.12, -0.97, -1.87], "O189": [2.28, -0.38, -0.95], "La26": [0.97, 2.25, -0.98], "O75": [-2.36, -1.38, 0.81], "La22": [2.35, -0.71, 1.5], "La29": [-0.45, -2.81, 0.78], "O193": [-1.43, 2.68, -0.23], "H196": [-2.96, 0.7, -0.67], "O58": [0.35, -1.68, 2.7], "O40": [1.04, 0.03, -3.19], "O52": [-0.72, 1.93, -2.88], "La21": [-2.86, -1.37, -1.58], "O191": [1.44, -2.49, -2.41], "O73": [-1.34, 0.68, 3.76], "O132": [2.41, 0.83, 3.26], "La9": [-2.86, 2.57, -1.99], "O41": [-0.72, 3.44, 2.84], "O81": [-3.62, 1.6, 2.35], "La11": [0.67, 0.14, 4.59], "La18": [-0.38, -3.31, 4.35]}}, "change of HSE06's formation energy in a cell of twice the area, eV": -0.05, "higher_forms_without_the_electronic_search": {"r²SCAN": [{"eV_higher": 0.75, "net_spin_moment_mu_B": 0, "new_bonds_angstrom": {"La2–H196": 2.29, "La8–O81": 2.49, "La9–H196": 2.28, "La14–O193": 2.61, "La17–O89": 2.67, "La26–H196": 2.4, "La35–O178": 2.85}, "broken_bonds_angstrom": {"La8–O178": 3.37, "La24–O62": 3.23, "La26–O193": 3.79}}, {"eV_higher": 2.63, "net_spin_moment_mu_B": 0, "new_bonds_angstrom": {"La2–O160": 2.91, "La8–O81": 2.68, "La10–O195": 2.73, "La17–O89": 2.71, "La18–O55": 2.65, "La31–O79": 2.84, "La32–O86": 3.08, "La35–O178": 2.65, "O128–H196": 1.0}, "broken_bonds_angstrom": {"La8–O178": 3.73, "La10–O81": 3.22, "La13–O128": 3.7, "La14–O79": 4.02, "La24–O62": 3.44, "La27–O55": 3.76, "La33–O58": 3.98}}]}}], "charges_tried_and_not_held": {"r²SCAN": {"−2": "an electron lay in the stack's own empty states, wholly or in part"}}, "agreement_of_the_functionals": {"formation_energies_of_one_sign": "3 of 3"}, "run_times": ["r²SCAN relaxation in our DFT code, 25 runs (195 to 196 atoms): 94 to 1,254 s each on 16 vCPUs (AMD EPYC, Intel Xeon, Intel Xeon 6975P-C, Intel Xeon Platinum 8488C).", "search of the defect's forms with the learned potential PET-MAD, 2 runs (196 atoms): 178 to 219 s each on 16 vCPUs (Intel Xeon).", "r²SCAN single point with a search for lower states in our DFT code, 4 runs (195 to 196 atoms): 114 to 198 s each on 16 vCPUs (AMD EPYC, Intel Xeon).", "r²SCAN rough single points on the proposed forms in our DFT code, 4 runs (196 atoms): 61 to 142 s each on 16 vCPUs (AMD EPYC, Intel Xeon, Intel Xeon 6975P-C).", "relaxations with a learned potential, and not DFT, 6 runs (196 atoms): 9 to 17 s each on one shared H100.", "HSE06 relaxation in our DFT code, 5 runs (195 to 196 atoms): 438 to 1,536 s each on 16 vCPUs (AMD EPYC, AMD EPYC 9755, Intel Xeon, Intel Xeon 6975P-C).", "HSE06 single point with a search for lower states in our DFT code (195 atoms): 28 s on one H200.", "HSE06 single point with a search for lower states in our DFT code, 5 runs (196 atoms): 503 to 2,104 s each on 32 vCPUs (AMD EPYC, Intel Xeon).", "HISS single point with a search for lower states in our DFT code, 3 runs (196 atoms): 563 to 673 s each on 32 vCPUs (AMD EPYC, Intel Xeon).", "HISS single point with a search for lower states in our DFT code (195 atoms): 43 s on one H200.", "TASK single point with a search for lower states in our DFT code, 4 runs (195 to 196 atoms): 116 to 591 s each on 16 vCPUs (AMD EPYC, Intel Xeon).", "HSE06 relaxation in our DFT code, 4 runs (390 to 391 atoms): 36 to 138 s each on one H100."]}